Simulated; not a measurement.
{"formula": "Ba4Se", "space_group": "Pm-3m", "property": "orbital make-up of the electronic states", "method": {"name": "r²SCAN+rVV10, with Löwdin's projections of the states", "program": "our DFT code", "known_error": "In our tests on 61 crystals, our DFT code and VASP agreed within 0.05 eV on a centre and 1 point on a share nine times in ten, but another choice of orbitals often changes a share by 10 to 60% of itself, and typically moves a centre by 0.1 eV, or by 0.3 for an early metal's d and 0.7 for a metal's p."}, "notes": ["Our DFT code projects the states on free atoms' orbitals, made orthogonal by Löwdin's method, and our own script averages over energy, so counts and shares are approximate.", "A shell's centre is the mean energy of the middle 80% of its filled states, over all its element's atoms, and its marks are the means around their 10% and 90% points. Its count includes its share of the bonds, so a formally empty shell has one too.", "Energies are from the Fermi level, and states are counted down to −17 eV. A shell may have gaps between its marks, so its centre is a mean and needn't be a level. Weight in a distant band can pull a mark far out, and the centre too.", "Densities of states are of both spins, and are converged to about 5%, except beside narrow peaks and in dips. Those at the Fermi level are averaged over about 0.1 eV, so beside a steep edge they take in its tail.", "The rest of the states lies in shells that aren't named, such as most elements' outer s, or in no orbital, as between the atoms. Most metals' empty p shells aren't projected on, so their neighbours' counts and shares take in part of that weight.", "The empty d shell of Ba is projected on for the shares, and not for the counts.", "The d shell of Ba is wide enough to take in part of the neighbours' states, so its weight at the Fermi level can be too high.", "These states are calculated without spin–orbit coupling, which would split Ba 5p and Se 4p."], "caution": "The crystal's structure or ground state is in some doubt; see the notes after the results.", "structure": {"cell": {"a": 6.514}, "sites": [["Ba", "1a", 0, 0, 0], ["Ba", "3c", 0, 0.5, 0.5], ["Se", "1b", 0.5, 0.5, 0.5]], "relaxed_in": "r²SCAN+rVV10", "starting_structure": "a calculated one from the Alexandria database"}, "values": {"filled_shells": {"Ba 5p": {"electrons_per_atom": 6.0, "centre_eV": -14.64, "lower_mark_eV": -14.9, "upper_mark_eV": -14.4}, "Se 4p": {"electrons_per_atom": 5.5, "centre_eV": -3.55, "lower_mark_eV": -4.0, "upper_mark_eV": -3.0}}, "states_at_the_fermi_level_per_eV_per_atom": 1.07, "mean_states_per_eV_per_atom_in_ranges_from_the_fermi_level": {"−1.5 to 0 eV": 0.67, "−0.3 to 0 eV": 1.28, "0 to 0.3 eV": 0.73, "0 to 1.5 eV": 1.33}, "shares_at_the_fermi_level_percent": {"Ba 5d": 83, "Se 4p": 1, "the rest": 15}, "states_at_the_fermi_level_per_eV_per_atom_of_its_element": {"Ba 5d": 1.11, "Se 4p": 0.067}}, "ground_state": {"method": "r²SCAN+rVV10", "program": "our DFT code", "energy_above_hull_meV_per_atom": 118, "magnetic_order": "antiferromagnetic"}, "notes_on_the_results": {"notes": ["Within 1.5 eV of the Fermi level the density of states, per eV and atom and averaged over about 0.1 eV, is highest (2.77) at +0.70 eV. It stays above half of that from +0.33 to +0.83 eV. Unaveraged, it is under 0.002, as in a gap or a very light band, from about −1.42 to −1.22 eV.", "The remaining notes are on the crystal's structure and ground state.", "Only some starts reach its moments, and DFT often gives such a metal moments that the real one lacks, so this one's may not be real."]}, "run_times": {"this_property": ["Our DFT code, r²SCAN+rVV10 single point with density of states, 2 runs (10 atoms, 5×5×5 k-mesh, 9×9×9 k-mesh for the density of states, spin-polarised): 40 to 63 s each on 16 vCPUs (Intel Xeon).", "Of these, the runs added for the analysis of the shells (methods run: r²SCAN+rVV10) used 17 vCPU-minutes.", "Of these, the runs added for the analysis of the Fermi level (methods run: r²SCAN+rVV10) used 11 vCPU-minutes.", "A calculation may also rest on runs that weren't added for it."]}}